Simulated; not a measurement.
{"formula": "Ti3N2", "space_group": "P-3m1", "property": "electric field gradients and quadrupole couplings", "method": {"name": "r²SCAN", "program": "dft", "known_error": "In our tests on 74 crystals, none a known magnet or with a U, 83 quadrupole couplings lay typically 10% from the measured ones, but small ones can be far off, and in four salts with nearly degenerate d orbitals Fe's Mössbauer splittings were mostly 1.6 to 3 times too large."}, "notes": ["The gradients are for atoms at rest. Vzz is the tensor's principal value of largest size. A coupling is the size of eQVzz/h, for the isotope's tabulated quadrupole moment Q (Stone, IAEA, INDC(NDS)-0833, 2021). A site's number counts its element's sites in the structure's order.", "The gradients are those of the magnetic state, whose order, uneven filling of the orbitals or slight distortion can give a site a gradient or an asymmetry that the structure's symmetry forbids. Where it makes a site's atoms differ, the largest is given. An NQR line leaves out the hyperfine field of that order, which would split it."], "caution": "Some of these results are doubtful; see the notes after them.", "values": {"sites": {"Ti1": {"Vzz_1e21_V_per_m2": 0.12, "asymmetry": 0.0, "isotope": "49Ti", "quadrupole_coupling_size_MHz": 0.747, "highest_NQR_line_MHz": 0.16}, "Ti2": {"Vzz_1e21_V_per_m2": -1.03, "asymmetry": 0.0, "isotope": "49Ti", "quadrupole_coupling_size_MHz": 6.16, "highest_NQR_line_MHz": 1.32}, "N": {"Vzz_1e21_V_per_m2": 0.49, "asymmetry": 0.0, "Vzz_axis": "along c", "isotope": "14N", "quadrupole_coupling_size_MHz": 0.243, "highest_NQR_line_MHz": 0.182}}}, "structure": {"cell": {"a": 3.011, "c": 7.171}, "sites": [["Ti", "1a", 0, 0, 0], ["Ti", "2d", "1/3", "2/3", 0.326], ["N", "2d", "1/3", "2/3", 0.8268]], "relaxed_in": "r²SCAN", "starting_structure": "a calculated one from the Alexandria database"}, "ground_state": {"method": "r²SCAN", "program": "dft", "energy_above_hull_meV_per_atom": 86, "magnetic_order": "ferromagnetic", "kind_of_order_is_decided_in_this_method": false}, "notes_on_the_results": {"notes": ["By Löwdin's projections, N's p orbital along the axis of Vzz holds 1.42 electrons, and the two across it 1.43 each on average. These counts move charge from anions to cations, so they compare only between sites with like neighbours, and to about 0.03 electron. In our tests an imbalance of under 0.2 electron followed the gradient poorly.", "At Ti1 and Ti2, a coarser mesh of k-points may change the gradient by up to a quarter, or by 0.04 × 10²¹ V/m² where it is small.", "The remaining notes are on the crystal's structure and ground state.", "Another structure of this formula, one built by analogy with a form of Hf₃N₂, in space group R-3m, lies 76 meV per atom below the crystal.", "The magnetic order is undecided, since a rougher run with opposed spins, which are slight within the atomic spheres, ended near or below parallel spins and wasn't followed up. DFT often gives a metal weak moments that the real one lacks, so this one's may not be real."]}, "run_times": {"this_property": ["r²SCAN single point with electric field gradients, 2 runs (5 atoms, spin-polarised): 15 s (3,087 k-points) and 43 s (8,748 k-points) on 16 vCPUs (AMD EPYC).", "r²SCAN single point (5 atoms, 1,792 k-points, spin-polarised): 28 s on 4 vCPUs (AMD EPYC).", "Together these used 17 vCPU-minutes."]}}